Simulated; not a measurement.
{"series": "4.5 guests per nm² at the asymmetric 52.2° boundary (3 -4 0)/(2 -11 10) (Σ75) of RuAl (CsCl type)", "what_changes": "the guest", "about": "These values are gathered from the members' own records, and the series may have further members that aren't given here. A pair of members is compared in the methods that have both. The methods disagree on it if two put it in opposite orders, each by more than any stated margin, and it's otherwise too close to tell if one is within that margin. Signs are counted likewise. A percentage is null where the mean size is within the margin. Agreement between methods doesn't show that they're right.", "quantities": [{"quantity": "the added specific resistance at 300 K, in fΩ m²", "methods_and_checks": ["Plane-wave DFT, of one flat boundary in a small repeat, which r²SCAN relaxed from learned potentials' proposals. Clean, it has about 1.3 fΩ m² in r²SCAN. A resistance is from the Landauer transmission, and leaves out the perfect crystals' ballistic one. We found no usable measurement of what a known amount of an impurity adds to a boundary's resistance. On elemental metals' clean boundaries this method missed its lab check, as in earlier studies, since real polycrystals resisted up to several times as much. These energies haven't been compared with measurements."], "members": [{"member": "C", "note": "The host has changed its form, which the added resistance includes. With the guests taken out again, r²SCAN relaxes it to 0.41 eV a repeat above the clean form, where it has 1.31 fΩ m² against the clean form's 1.34. Fewer than two of the independent searches ended on a form that r²SCAN puts within 0.03 J/m² of this one, so a lower one may well exist.", "r²SCAN": 0.58, "PBEsol": 0.56, "LAK": 0.61}, {"member": "O", "note": "The host has changed its form, which the added resistance includes. With the guests taken out again, r²SCAN relaxes it to 4.47 eV a repeat above the clean form, where it has 1.82 fΩ m² against the clean form's 1.34. Fewer than two of the independent searches ended on a form that r²SCAN puts within 0.03 J/m² of this one, so a lower one may well exist. Moments lower the cell with its guests by 0.03 eV in r²SCAN (with up to 0.5 μB). Not every method gains by them, so they may be a functional's error. The energy takes that state, unrelaxed, but the structure and the resistance are those of the higher state without spin.", "r²SCAN": 0.77, "PBEsol": 0.64, "LAK": 0.91}], "agreement": {"margin": 0.02, "all methods": {"on_each_member's_sign": {"agree": 2, "disagree": 0}, "on_each_pair's_order": {"agree": 1, "disagree": 0}}, "PBEsol against r²SCAN": {"on_each_member's_sign": {"agree": 2, "disagree": 0}, "on_each_pair's_order": {"agree": 1, "disagree": 0}, "mean_difference": -0.075, "mean_absolute_difference_as_percent_of_the_mean_size": 11.1, "mean_absolute_difference_in_changes_between_members_as_percent_of_their_mean_size": 57.9}, "LAK against r²SCAN": {"on_each_member's_sign": {"agree": 2, "disagree": 0}, "on_each_pair's_order": {"agree": 1, "disagree": 0}, "mean_difference": 0.085, "mean_absolute_difference_as_percent_of_the_mean_size": 12.6, "mean_absolute_difference_in_changes_between_members_as_percent_of_their_mean_size": 57.9}}}, {"quantity": "the segregation energy from the bulk, in eV for each guest, which favours the boundary if negative", "methods_and_checks": ["Plane-wave DFT, of one flat boundary in a small repeat, which r²SCAN relaxed from learned potentials' proposals. Clean, it has about 1.3 fΩ m² in r²SCAN. A resistance is from the Landauer transmission, and leaves out the perfect crystals' ballistic one. We found no usable measurement of what a known amount of an impurity adds to a boundary's resistance. On elemental metals' clean boundaries this method missed its lab check, as in earlier studies, since real polycrystals resisted up to several times as much. These energies haven't been compared with measurements."], "members": [{"member": "C", "note": "The host has changed its form, which the added resistance includes. With the guests taken out again, r²SCAN relaxes it to 0.41 eV a repeat above the clean form, where it has 1.31 fΩ m² against the clean form's 1.34. Fewer than two of the independent searches ended on a form that r²SCAN puts within 0.03 J/m² of this one, so a lower one may well exist.", "r²SCAN": -1.23, "PBEsol": -1.26, "RPBE": -1.16}, {"member": "O", "note": "The host has changed its form, which the added resistance includes. With the guests taken out again, r²SCAN relaxes it to 4.47 eV a repeat above the clean form, where it has 1.82 fΩ m² against the clean form's 1.34. Fewer than two of the independent searches ended on a form that r²SCAN puts within 0.03 J/m² of this one, so a lower one may well exist. Moments lower the cell with its guests by 0.03 eV in r²SCAN (with up to 0.5 μB). Not every method gains by them, so they may be a functional's error. The energy takes that state, unrelaxed, but the structure and the resistance are those of the higher state without spin.", "r²SCAN": -2.19, "PBEsol": -2.12, "RPBE": -2.25}], "agreement": {"margin": 0.1, "all methods": {"on_each_member's_sign": {"agree": 2, "disagree": 0}, "on_each_pair's_order": {"agree": 1, "disagree": 0}}, "PBEsol against r²SCAN": {"on_each_member's_sign": {"agree": 2, "disagree": 0}, "on_each_pair's_order": {"agree": 1, "disagree": 0}, "mean_difference": 0.02, "mean_absolute_difference_as_percent_of_the_mean_size": 2.9, "mean_absolute_difference_in_changes_between_members_as_percent_of_their_mean_size": 10.4}, "RPBE against r²SCAN": {"on_each_member's_sign": {"agree": 2, "disagree": 0}, "on_each_pair's_order": {"agree": 1, "disagree": 0}, "mean_difference": 0.005, "mean_absolute_difference_as_percent_of_the_mean_size": 3.8, "mean_absolute_difference_in_changes_between_members_as_percent_of_their_mean_size": 13.5}}}]}